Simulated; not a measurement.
{"material": "amorphous Zn₀.₈Ta₀.₂O₁.₃ on Si", "family": "amorphous insulators on silicon, germanium and other cubic channels", "design": {"channel": "Si", "host": "Zn", "guest": "Ta", "share": 0.2, "nitrogen": 0}, "what": "one periodic stack of amorphous Zn₀.₈Ta₀.₂O₁.₃ and Si(001), with two interfaces", "formula": "Ta12Zn48O94Si88", "method": "A stack is periodic, with two abrupt interfaces on Si(001), and has no native oxide, interlayer, hydrogen or fixed charge. The insulator has just enough extra anions to take the electrons of the faces' cut bonds. The insulator was melted and quenched between the faces by the learned potential PET-MAD, with every mass set to 25 u, under restraints that keep the channel whole, its back bonds free of anions, the anions apart and the film unpolarised. Then r²SCAN relaxed it for up to about eight steps at one k-point, with the channel's inner planes held, and lined up the two sides by the potentials at their atoms. The insulator's edges are medians over 6 cells of the glass alone, which PET-MAD quenched and r²SCAN relaxed. They are from PBE0 with 1/ε∞ of exact exchange, in one snapshot of PET-MAD's zero-point and 300 K vibrations. The channel's edges are HSE06's at r²SCAN's lattice, with the valence edge raised as spin–orbit coupling raises r²SCAN's. The code is our DFT code, but for the channel's lattice and spin–orbit shift and the glass's ε∞, which are VASP's.", "check_against_measurements": {"summary": "This method failed its check, against internal photoemission from one group on 12 channels and photoemission from seven groups on silicon. Between channels, a change in the insulator's conduction edge over the channel's valence edge was 0.68 eV off (root mean square), where 0.5 was allowed and predicting no change gives 0.70. A change of insulator was 0.69 eV off for electrons, against 0.64, and 0.87 for holes, against 0.92. Without silica, both were about twice as far off as predicting no change. Against internal photoemission, the conduction edges of insulators other than silica lay 0.5 eV too low on silicon, on average, and 0.5 eV too high on germanium. Barriers for holes were 0.7 eV too high on average, and Al₂O₃'s and HfO₂'s on silicon 0.9 to 2.3 eV too high. Nine of the alloy channels weren't compared, SiGe among them. The channel's gap, which the barrier for electrons subtracts, is unchecked, as are the density, the permittivity and the bonds.", "properties": {}}, "caveats": ["The potential feels no long-range field, and it sets where the ions near the interface end up, and so the interface's dipole. Melting eight pairs again in r²SCAN moved their mean barriers by up to 0.7 eV, and the standard errors leave that out.", "A stack has a gap if r²SCAN gives it over 0.3 eV at its one k-point. The others are averaged in, and the mean is unsound if they are the majority.", "By our own rule, a cell is partly crystallised if its cations' strongest Bragg peak is over half a perfect crystal's. Glassy ones have 0.15 to 0.4 of it, and some lie between.", "The hybrid's gaps of these glasses can miss those of real films by about 2 eV either way. Silica's is 9.9 eV against a measured 8.9 (Afanas'ev and Stesmans, 2000)."], "this_stack": {"electron_barrier_ev": 0.459, "hole_barrier_ev": 2.689, "r2scan_gap_at_one_k_point_ev": 0.981}, "mean_of_all_stacks": {"electron_barrier_ev": 0.044, "hole_barrier_ev": 3.104, "percent_with_a_gap": 80.0}, "partly_crystallised": false, "strongest_bragg_peak_of_the_cations": 0.182, "mean_atom_of_the_channel_faces": {"bonds_to_insulator_anions": 2.0, "bonds_to_insulator_cations": 0.0, "bonds_along_the_face": 0.0, "share_with_under_four_bonds": 0.0}, "largest_force_left_ev_angstrom": 0.308, "quench_ps": 15.6, "structure_from_learned_potential": {"lattice_angstrom": [[10.88, 0.0, 0.0], [0.0, 10.88, 0.0], [0.0, 0.0, 32.23]], "sites_fractional": [["Si", 0.0271, 0.0201, 0.4264], ["Si", 0.2396, 0.2243, 0.4214], ["Si", 0.03, 0.5071, 0.4187], ["Si", 0.2324, 0.7228, 0.4256], ["Si", 0.5107, 0.0153, 0.4251], ["Si", 0.7247, 0.2222, 0.4241], ["Si", 0.5344, 0.5181, 0.4248], ["Si", 0.7478, 0.7208, 0.4237], ["Si", 0.1338, 0.3655, 0.378], ["Si", 0.3795, 0.1198, 0.379], ["Si", 0.128, 0.872, 0.3837], ["Si", 0.3824, 0.6225, 0.3835], ["Si", 0.629, 0.3722, 0.3808], ["Si", 0.8766, 0.1202, 0.3835], ["Si", 0.6317, 0.8735, 0.3851], ["Si", 0.8813, 0.6162, 0.3791], ["Si", 0.9965, 0.2476, 0.3384], ["Si", 0.2491, 0.9964, 0.3385], ["Si", 0.0016, 0.7518, 0.3388], ["Si", 0.2559, 0.5012, 0.3384], ["Si", 0.5001, 0.2515, 0.338], ["Si", 0.7513, 0.9977, 0.3396], ["Si", 0.5022, 0.7523, 0.3402], ["Si", 0.7515, 0.4964, 0.3374], ["Si", 0.125, 0.125, 0.2954], ["Si", 0.375, 0.375, 0.2954], ["Si", 0.125, 0.625, 0.2954], ["Si", 0.375, 0.875, 0.2954], ["Si", 0.625, 0.125, 0.2954], ["Si", 0.875, 0.375, 0.2954], ["Si", 0.625, 0.625, 0.2954], ["Si", 0.875, 0.875, 0.2954], ["Si", 0.0, 0.0, 0.2532], ["Si", 0.25, 0.25, 0.2532], ["Si", 0.0, 0.5, 0.2532], ["Si", 0.25, 0.75, 0.2532], ["Si", 0.5, 0.0, 0.2532], ["Si", 0.75, 0.25, 0.2532], ["Si", 0.5, 0.5, 0.2532], ["Si", 0.75, 0.75, 0.2532], ["Si", 0.125, 0.375, 0.211], ["Si", 0.375, 0.125, 0.211], ["Si", 0.125, 0.875, 0.211], ["Si", 0.375, 0.625, 0.211], ["Si", 0.625, 0.375, 0.211], ["Si", 0.875, 0.125, 0.211], ["Si", 0.625, 0.875, 0.211], ["Si", 0.875, 0.625, 0.211], ["Si", 0.0, 0.25, 0.1688], ["Si", 0.25, 0.0, 0.1688], ["Si", 0.0, 0.75, 0.1688], ["Si", 0.25, 0.5, 0.1688], ["Si", 0.5, 0.25, 0.1688], ["Si", 0.75, 0.0, 0.1688], ["Si", 0.5, 0.75, 0.1688], ["Si", 0.75, 0.5, 0.1688], ["Si", 0.125, 0.125, 0.1266], ["Si", 0.375, 0.375, 0.1266], ["Si", 0.125, 0.625, 0.1266], ["Si", 0.375, 0.875, 0.1266], ["Si", 0.625, 0.125, 0.1266], ["Si", 0.875, 0.375, 0.1266], ["Si", 0.625, 0.625, 0.1266], ["Si", 0.875, 0.875, 0.1266], ["Si", 0.9971, 0.0044, 0.0829], ["Si", 0.2517, 0.2494, 0.0834], ["Si", 0.0036, 0.4988, 0.0856], ["Si", 0.243, 0.7562, 0.0852], ["Si", 0.5011, 0.9974, 0.0839], ["Si", 0.7471, 0.2557, 0.0837], ["Si", 0.4974, 0.502, 0.0834], ["Si", 0.7463, 0.754, 0.0843], ["Si", 0.1388, 0.3869, 0.0416], ["Si", 0.3717, 0.1178, 0.0421], ["Si", 0.1164, 0.8755, 0.0407], ["Si", 0.3727, 0.6363, 0.0442], ["Si", 0.6172, 0.3759, 0.0399], ["Si", 0.8792, 0.1384, 0.0407], ["Si", 0.6287, 0.8786, 0.0388], ["Si", 0.8733, 0.6243, 0.0469], ["Si", 0.9894, 0.2962, 0.0011], ["Si", 0.2605, 0.9783, 0.9987], ["Si", 0.0035, 0.7279, 0.0016], ["Si", 0.2334, 0.5416, 0.9986], ["Si", 0.5101, 0.2247, 1.0], ["Si", 0.7334, 0.0323, 0.9999], ["Si", 0.4732, 0.7756, 0.0003], ["Si", 0.7669, 0.4904, 0.0033], ["O", 0.7265, 0.0093, 0.5164], ["Zn", 0.7204, 0.8607, 0.7468], ["Zn", 0.1471, 0.4223, 0.6605], ["Zn", 0.3462, 0.6875, 0.9271], ["O", 0.4055, 0.4107, 0.7623], ["O", 0.1211, 0.2943, 0.7034], ["O", 0.5767, 0.9299, 0.7189], ["O", 0.1514, 0.0265, 0.655], ["Zn", 0.9408, 0.7036, 0.5786], ["Zn", 0.0804, 0.2592, 0.5788], ["O", 0.7778, 0.3946, 0.6973], ["O", 0.2965, 0.799, 0.6982], ["O", 0.5146, 0.6526, 0.7385], ["O", 0.0686, 0.085, 0.586], ["Zn", 0.2588, 0.7706, 0.7662], ["O", 0.8764, 0.3912, 0.9952], ["O", 0.9907, 0.4988, 0.6849], ["O", 0.6876, 0.7296, 0.7991], ["O", 0.6375, 0.6246, 0.4334], ["O", 0.0014, 0.8355, 0.8811], ["Zn", 0.8905, 0.3336, 0.5017], ["O", 0.2951, 0.8583, 0.6119], ["Zn", 0.6327, 0.1584, 0.5057], ["O", 0.0929, 0.7211, 0.6453], ["O", 0.1168, 0.6333, 0.9891], ["O", 0.884, 0.2165, 0.7516], ["O", 0.3152, 0.6296, 0.5924], ["O", 0.5923, 0.2131, 0.7509], ["O", 0.2879, 0.2205, 0.8093], ["Ta", 0.9238, 0.7296, 0.6784], ["Zn", 0.1996, 0.638, 0.5153], ["Ta", 0.6484, 0.8146, 0.8465], ["Zn", 0.8683, 0.6161, 0.9219], ["O", 0.581, 0.9598, 0.815], ["O", 0.8058, 0.0016, 0.9567], ["O", 0.9882, 0.9834, 0.4741], ["Zn", 0.6137, 0.3122, 0.7014], ["Zn", 0.1437, 0.8968, 0.6993], ["Zn", 0.6616, 0.4272, 0.5495], ["O", 0.8631, 0.9124, 0.777], ["O", 0.7632, 0.9493, 0.8669], ["Ta", 0.8983, 0.4718, 0.8164], ["O", 0.5713, 0.5684, 0.577], ["O", 0.513, 0.4509, 0.6858], ["O", 0.7867, 0.7057, 0.716], ["O", 0.7321, 0.7232, 0.8929], ["O", 0.3849, 0.0788, 0.6339], ["O", 0.8133, 0.4718, 0.5267], ["O", 0.7397, 0.5506, 0.9583], ["O", 0.5047, 0.4606, 0.4683], ["O", 0.4445, 0.9793, 0.4669], ["O", 0.2947, 0.526, 0.9518], ["Zn", 0.6841, 0.5983, 0.7544], ["Zn", 0.9, 0.5995, 0.4992], ["O", 0.5403, 0.2845, 0.5375], ["O", 0.3304, 0.9111, 0.792], ["Zn", 0.8502, 0.8675, 0.9187], ["O", 0.4999, 0.7061, 0.9559], ["Zn", 0.611, 0.6123, 0.921], ["O", 0.1266, 0.778, 0.8101], ["Zn", 0.2094, 0.1385, 0.7044], ["Zn", 0.3879, 0.3923, 0.9238], ["O", 0.0341, 0.6618, 0.5324], ["Zn", 0.555, 0.4635, 0.6287], ["O", 0.8521, 0.8492, 0.5587], ["O", 0.7738, 0.2315, 0.8381], ["O", 0.1313, 0.3998, 0.6036], ["Zn", 0.4081, 0.3643, 0.5023], ["Ta", 0.7173, 0.9575, 0.5739], ["O", 0.2751, 0.5444, 0.675], ["Zn", 0.4985, 0.074, 0.6846], ["O", 0.6199, 0.832, 0.5985], ["O", 0.1954, 0.0276, 0.9565], ["Zn", 0.1315, 0.9522, 0.8993], ["O", 0.4443, 0.7831, 0.5372], ["O", 0.2739, 0.0253, 0.8696], ["O", 0.0287, 0.0673, 0.8157], ["O", 0.1229, 0.02, 0.7412], ["O", 0.2197, 0.9648, 0.5405], ["Zn", 0.9614, 0.1945, 0.8485], ["O", 0.0257, 0.5751, 0.9012], ["Zn", 0.9261, 0.9414, 0.8387], ["Ta", 0.4893, 0.7155, 0.5861], ["Ta", 0.4677, 0.1964, 0.5957], ["O", 0.7909, 0.4601, 0.8676], ["O", 0.945, 0.634, 0.8218], ["Ta", 0.2652, 0.7072, 0.6449], ["O", 0.8595, 0.6515, 0.6286], ["O", 0.2645, 0.4705, 0.5218], ["O", 0.042, 0.7338, 0.7256], ["Zn", 0.3674, 0.1765, 0.8634], ["Zn", 0.8816, 0.1508, 0.9333], ["O", 0.611, 0.1259, 0.4385], ["O", 0.4356, 0.2675, 0.9603], ["Zn", 0.2149, 0.3716, 0.8284], ["O", 0.1344, 0.1232, 0.436], ["Zn", 0.7297, 0.2722, 0.7792], ["O", 0.4227, 0.3633, 0.6065], ["O", 0.3112, 0.1686, 0.5702], ["O", 0.0373, 0.2839, 0.9525], ["O", 0.9231, 0.7577, 0.9608], ["Zn", 0.8218, 0.4847, 0.644], ["O", 0.2, 0.5416, 0.8429], ["O", 0.246, 0.312, 0.8942], ["O", 0.7478, 0.2632, 0.9261], ["O", 0.5753, 0.0733, 0.5734], ["O", 0.581, 0.1991, 0.6506], ["Zn", 0.8543, 0.8908, 0.4979], ["Zn", 0.9588, 0.0571, 0.7587], ["Ta", 0.3976, 0.5306, 0.7237], ["O", 0.261, 0.7559, 0.4738], ["O", 0.0384, 0.2451, 0.5199], ["Zn", 0.4909, 0.7919, 0.6975], ["Ta", 0.9412, 0.326, 0.7096], ["Zn", 0.145, 0.3677, 0.4939], ["O", 0.5485, 0.4535, 0.901], ["O", 0.8232, 0.7421, 0.4674], ["Zn", 0.1687, 0.177, 0.9259], ["O", 0.9956, 0.4523, 0.465], ["O", 0.5429, 0.2198, 0.8644], ["Ta", 0.6726, 0.3366, 0.8831], ["Ta", 0.24, 0.02, 0.5992], ["O", 0.017, 0.3625, 0.846], ["O", 0.3745, 0.1074, 0.7267], ["O", 0.239, 0.7647, 0.8905], ["O", 0.9876, 0.4391, 0.7649], ["O", 0.2546, 0.6012, 0.7537], ["Zn", 0.358, 0.8783, 0.8517], ["Zn", 0.7547, 0.221, 0.6321], ["O", 0.364, 0.8729, 0.9851], ["O", 0.2833, 0.287, 0.4645], ["Zn", 0.3446, 0.8918, 0.5045], ["O", 0.6183, 0.1238, 0.9892], ["O", 0.9155, 0.2173, 0.6631], ["O", 0.0127, 0.1023, 0.8987], ["Zn", 0.9717, 0.7738, 0.779], ["O", 0.7482, 0.4572, 0.7854], ["Zn", 0.0851, 0.4094, 0.905], ["Zn", 0.6598, 0.0911, 0.8434], ["Zn", 0.4188, 0.2376, 0.7665], ["Zn", 0.0848, 0.0643, 0.519], ["Zn", 0.9695, 0.0517, 0.6395], ["Zn", 0.4712, 0.9869, 0.7659], ["Zn", 0.2039, 0.0494, 0.8], ["Ta", 0.1123, 0.6794, 0.8593], ["O", 0.4936, 0.7741, 0.8673], ["O", 0.7638, 0.2548, 0.4714], ["O", 0.7169, 0.384, 0.61], ["O", 0.8029, 0.0593, 0.6103], ["O", 0.4606, 0.7041, 0.648], ["O", 0.1282, 0.6146, 0.4317], ["Zn", 0.094, 0.5574, 0.7355], ["O", 0.9181, 0.8943, 0.6702], ["Zn", 0.2864, 0.4531, 0.5816]]}, "structure_after_r2scan": {"lattice_angstrom": [[10.88, 0.0, 0.0], [0.0, 10.88, 0.0], [0.0, 0.0, 32.23]], "sites_fractional": [["Si", 0.0265, 0.023, 0.4239], ["Si", 0.2351, 0.2287, 0.4181], ["Si", 0.0268, 0.5132, 0.417], ["Si", 0.2319, 0.7256, 0.4244], ["Si", 0.5104, 0.0166, 0.4231], ["Si", 0.7254, 0.2238, 0.4232], ["Si", 0.5356, 0.5204, 0.4265], ["Si", 0.7474, 0.7232, 0.4225], ["Si", 0.1291, 0.3695, 0.3764], ["Si", 0.3783, 0.1215, 0.3782], ["Si", 0.1277, 0.8735, 0.3829], ["Si", 0.3824, 0.6222, 0.3846], ["Si", 0.6273, 0.3739, 0.3818], ["Si", 0.8755, 0.1221, 0.3825], ["Si", 0.6309, 0.8734, 0.3846], ["Si", 0.8789, 0.6195, 0.3778], ["Si", 0.9957, 0.2478, 0.3373], ["Si", 0.249, 0.9973, 0.3377], ["Si", 0.0019, 0.7524, 0.338], ["Si", 0.2565, 0.5023, 0.3382], ["Si", 0.5007, 0.2525, 0.3377], ["Si", 0.7503, 0.9976, 0.339], ["Si", 0.5023, 0.7508, 0.3401], ["Si", 0.7499, 0.4963, 0.3372], ["Si", 0.125, 0.125, 0.2954], ["Si", 0.375, 0.375, 0.2954], ["Si", 0.125, 0.625, 0.2954], ["Si", 0.375, 0.875, 0.2954], ["Si", 0.625, 0.125, 0.2954], ["Si", 0.875, 0.375, 0.2954], ["Si", 0.625, 0.625, 0.2954], ["Si", 0.875, 0.875, 0.2954], ["Si", 0.0, 0.0, 0.2532], ["Si", 0.25, 0.25, 0.2532], ["Si", 0.0, 0.5, 0.2532], ["Si", 0.25, 0.75, 0.2532], ["Si", 0.5, 0.0, 0.2532], ["Si", 0.75, 0.25, 0.2532], ["Si", 0.5, 0.5, 0.2532], ["Si", 0.75, 0.75, 0.2532], ["Si", 0.125, 0.375, 0.211], ["Si", 0.375, 0.125, 0.211], ["Si", 0.125, 0.875, 0.211], ["Si", 0.375, 0.625, 0.211], ["Si", 0.625, 0.375, 0.211], ["Si", 0.875, 0.125, 0.211], ["Si", 0.625, 0.875, 0.211], ["Si", 0.875, 0.625, 0.211], ["Si", 0.0, 0.25, 0.1688], ["Si", 0.25, 0.0, 0.1688], ["Si", 0.0, 0.75, 0.1688], ["Si", 0.25, 0.5, 0.1688], ["Si", 0.5, 0.25, 0.1688], ["Si", 0.75, 0.0, 0.1688], ["Si", 0.5, 0.75, 0.1688], ["Si", 0.75, 0.5, 0.1688], ["Si", 0.125, 0.125, 0.1266], ["Si", 0.375, 0.375, 0.1266], ["Si", 0.125, 0.625, 0.1266], ["Si", 0.375, 0.875, 0.1266], ["Si", 0.625, 0.125, 0.1266], ["Si", 0.875, 0.375, 0.1266], ["Si", 0.625, 0.625, 0.1266], ["Si", 0.875, 0.875, 0.1266], ["Si", 0.9964, 0.005, 0.0825], ["Si", 0.2513, 0.2487, 0.0835], ["Si", 0.0017, 0.5003, 0.0858], ["Si", 0.243, 0.7555, 0.0847], ["Si", 0.4991, 0.9973, 0.0835], ["Si", 0.7473, 0.2552, 0.0828], ["Si", 0.4981, 0.5005, 0.0832], ["Si", 0.7459, 0.7531, 0.0842], ["Si", 0.1347, 0.3849, 0.0423], ["Si", 0.3685, 0.1168, 0.0412], ["Si", 0.1145, 0.8751, 0.0401], ["Si", 0.3714, 0.6325, 0.0435], ["Si", 0.6151, 0.3736, 0.0386], ["Si", 0.8766, 0.1352, 0.0386], ["Si", 0.6242, 0.8738, 0.0384], ["Si", 0.8714, 0.6238, 0.0461], ["Si", 0.987, 0.2978, 0.0004], ["Si", 0.2583, 0.976, 0.9978], ["Si", 0.0027, 0.727, 0.0011], ["Si", 0.2288, 0.5382, 0.9993], ["Si", 0.5074, 0.2205, 0.9988], ["Si", 0.7272, 0.0257, 0.9996], ["Si", 0.4687, 0.7714, 0.9988], ["Si", 0.7653, 0.4892, 0.0029], ["O", 0.7216, 0.0036, 0.5152], ["Zn", 0.7001, 0.8957, 0.7544], ["Zn", 0.1291, 0.4399, 0.6606], ["Zn", 0.3329, 0.6822, 0.9278], ["O", 0.38, 0.3941, 0.743], ["O", 0.1092, 0.3138, 0.7036], ["O", 0.5733, 0.9296, 0.7131], ["O", 0.1458, 0.0611, 0.651], ["Zn", 0.9671, 0.7244, 0.5811], ["Zn", 0.082, 0.274, 0.5745], ["O", 0.7575, 0.3929, 0.7079], ["O", 0.2477, 0.8085, 0.6951], ["O", 0.5191, 0.6447, 0.7339], ["O", 0.0595, 0.0986, 0.5804], ["Zn", 0.2479, 0.7833, 0.7583], ["O", 0.8753, 0.3927, 0.9916], ["O", 0.9559, 0.4964, 0.6742], ["O", 0.693, 0.7263, 0.7954], ["O", 0.6388, 0.6266, 0.4348], ["O", 0.0007, 0.8347, 0.8783], ["Zn", 0.8813, 0.3444, 0.5004], ["O", 0.2544, 0.8675, 0.6088], ["Zn", 0.6245, 0.1496, 0.5032], ["O", 0.0814, 0.7003, 0.6362], ["O", 0.1164, 0.6333, 0.9879], ["O", 0.8763, 0.2144, 0.7509], ["O", 0.3177, 0.6404, 0.5902], ["O", 0.5812, 0.2203, 0.7497], ["O", 0.2839, 0.2198, 0.8074], ["Ta", 0.9141, 0.7059, 0.677], ["Zn", 0.2021, 0.6437, 0.5144], ["Ta", 0.653, 0.8079, 0.8438], ["Zn", 0.8685, 0.6129, 0.9226], ["O", 0.593, 0.9549, 0.8041], ["O", 0.7936, 0.9907, 0.9553], ["O", 0.9861, 0.9879, 0.4716], ["Zn", 0.5931, 0.3178, 0.6986], ["Zn", 0.1131, 0.9243, 0.6918], ["Zn", 0.6282, 0.4702, 0.5215], ["O", 0.8644, 0.9133, 0.7739], ["O", 0.7591, 0.9471, 0.8632], ["Ta", 0.8886, 0.4716, 0.8187], ["O", 0.5689, 0.5746, 0.5702], ["O", 0.5179, 0.4674, 0.6755], ["O", 0.754, 0.7046, 0.7034], ["O", 0.7299, 0.7181, 0.8906], ["O", 0.3866, 0.0697, 0.6245], ["O", 0.7991, 0.4845, 0.5225], ["O", 0.7363, 0.5528, 0.9581], ["O", 0.5131, 0.4708, 0.4736], ["O", 0.4491, 0.9879, 0.4669], ["O", 0.2862, 0.5187, 0.9516], ["Zn", 0.6855, 0.5924, 0.7504], ["Zn", 0.9013, 0.6089, 0.4994], ["O", 0.5226, 0.2746, 0.5312], ["O", 0.3239, 0.9134, 0.7894], ["Zn", 0.8491, 0.8633, 0.917], ["O", 0.4916, 0.7027, 0.9534], ["Zn", 0.6077, 0.6083, 0.9206], ["O", 0.1139, 0.7754, 0.8042], ["Zn", 0.2019, 0.1608, 0.7039], ["Zn", 0.3834, 0.3889, 0.9244], ["O", 0.0377, 0.6643, 0.5319], ["Zn", 0.5751, 0.4577, 0.6192], ["O", 0.8658, 0.8625, 0.5582], ["O", 0.7646, 0.2301, 0.8364], ["O", 0.1295, 0.4089, 0.6032], ["Zn", 0.3957, 0.3604, 0.4997], ["Ta", 0.7232, 0.9575, 0.5736], ["O", 0.2699, 0.5531, 0.6698], ["Zn", 0.4866, 0.0654, 0.6775], ["O", 0.6248, 0.8331, 0.5971], ["O", 0.1957, 0.0242, 0.9545], ["Zn", 0.1226, 0.9583, 0.897], ["O", 0.442, 0.8004, 0.5385], ["O", 0.2663, 0.0208, 0.8664], ["O", 0.0252, 0.0682, 0.8164], ["O", 0.1207, 0.0328, 0.7391], ["O", 0.2161, 0.9808, 0.5358], ["Zn", 0.9476, 0.19, 0.8495], ["O", 0.0225, 0.5739, 0.8973], ["Zn", 0.9233, 0.9355, 0.835], ["Ta", 0.4874, 0.7193, 0.5844], ["Ta", 0.4661, 0.2036, 0.59], ["O", 0.7857, 0.4535, 0.8693], ["O", 0.9308, 0.6354, 0.8218], ["Ta", 0.2516, 0.7224, 0.643], ["O", 0.8503, 0.6603, 0.6225], ["O", 0.2618, 0.4743, 0.5208], ["O", 0.011, 0.6756, 0.7266], ["Zn", 0.3604, 0.1732, 0.8626], ["Zn", 0.8681, 0.1415, 0.9344], ["O", 0.6126, 0.1259, 0.4354], ["O", 0.4346, 0.2584, 0.9578], ["Zn", 0.1944, 0.3581, 0.8294], ["O", 0.1335, 0.1263, 0.4344], ["Zn", 0.7225, 0.279, 0.7756], ["O", 0.4275, 0.3697, 0.6015], ["O", 0.3025, 0.1852, 0.5673], ["O", 0.0452, 0.2911, 0.9528], ["O", 0.9268, 0.7561, 0.9589], ["Zn", 0.8459, 0.4844, 0.6251], ["O", 0.1753, 0.5361, 0.8308], ["O", 0.2419, 0.3088, 0.8925], ["O", 0.7385, 0.2562, 0.9253], ["O", 0.5922, 0.0881, 0.5735], ["O", 0.5684, 0.2047, 0.6484], ["Zn", 0.8543, 0.8952, 0.4963], ["Zn", 0.9586, 0.0636, 0.7587], ["Ta", 0.3963, 0.5335, 0.7138], ["O", 0.2642, 0.7596, 0.4726], ["O", 0.0326, 0.2589, 0.5168], ["Zn", 0.5717, 0.7631, 0.689], ["Ta", 0.921, 0.3343, 0.7094], ["Zn", 0.1386, 0.3813, 0.4903], ["O", 0.542, 0.4498, 0.8996], ["O", 0.825, 0.7468, 0.4657], ["Zn", 0.165, 0.1779, 0.9277], ["O", 0.989, 0.4597, 0.4632], ["O", 0.5359, 0.2112, 0.8621], ["Ta", 0.6639, 0.329, 0.8822], ["Ta", 0.2298, 0.0344, 0.594], ["O", 0.0086, 0.3564, 0.847], ["O", 0.3682, 0.1077, 0.721], ["O", 0.2423, 0.7471, 0.8838], ["O", 0.9775, 0.439, 0.7658], ["O", 0.2706, 0.6113, 0.7511], ["Zn", 0.3491, 0.872, 0.8485], ["Zn", 0.7433, 0.2153, 0.6313], ["O", 0.3601, 0.8693, 0.9837], ["O", 0.276, 0.2989, 0.4604], ["Zn", 0.342, 0.9006, 0.502], ["O", 0.614, 0.1181, 0.9879], ["O", 0.9019, 0.2249, 0.6636], ["O", 0.004, 0.1044, 0.9005], ["Zn", 0.9551, 0.7638, 0.7737], ["O", 0.7401, 0.4609, 0.7883], ["Zn", 0.0776, 0.4081, 0.9062], ["Zn", 0.6512, 0.0879, 0.8375], ["Zn", 0.4102, 0.2338, 0.7642], ["Zn", 0.0776, 0.0794, 0.5143], ["Zn", 0.9697, 0.0753, 0.6356], ["Zn", 0.4564, 0.979, 0.7577], ["Zn", 0.1987, 0.0496, 0.7991], ["Ta", 0.1048, 0.677, 0.8541], ["O", 0.4949, 0.7844, 0.8617], ["O", 0.7584, 0.2566, 0.4712], ["O", 0.729, 0.3756, 0.6072], ["O", 0.8041, 0.053, 0.6139], ["O", 0.4505, 0.7336, 0.646], ["O", 0.1278, 0.6175, 0.431], ["Zn", 0.114, 0.5429, 0.7541], ["O", 0.9459, 0.8744, 0.6745], ["Zn", 0.2852, 0.4636, 0.5816]]}, "definitions": "The barrier for holes is the channel's valence edge less the insulator's, and that for electrons is the insulator's conduction edge less the channel's. By our own rule, the glass's valence edge passes over one filled level for every 20 anions, which in oxides usually puts it 0.2 to 0.7 eV under the highest, and with nitrogen can put it further. Its conduction edge passes over up to as many empty levels that are spread over fewer than ten atoms.", "run_times": ["r²SCAN and HSE06 on the channel's crystal in our DFT code (8 atoms): 26 s on 16 vCPUs (Intel Xeon).", "melt, quench and vibrations of the glass with PET-MAD, 6 runs (115 atoms): 2,824 to 3,117 s each on 4 vCPUs (AMD EPYC).", "r²SCAN relaxation of the glass in our DFT code, 6 runs (115 atoms): 147 to 1,244 s each on 16 vCPUs (AMD EPYC, Intel Xeon).", "levels of the glass in our DFT code, once with HSE06 and twice with dielectric-dependent PBE0, 6 runs (115 atoms): 307 to 850 s each on 16 vCPUs (AMD EPYC, Intel Xeon).", "melt and quench of the insulator on the channel with PET-MAD, 10 runs (242 atoms): 612 to 1,762 s each on 16 vCPUs (AMD EPYC, Intel Xeon).", "r²SCAN relaxation of the stack in our DFT code, 10 runs (242 atoms): 184 to 852 s each on 16 vCPUs (AMD EPYC, Intel Xeon)."]}